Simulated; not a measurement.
{"material": "Cr₃Ge on 6H-SiC(000-1)", "family": "contacts to silicon carbide", "design": {"semiconductor": "6H-SiC", "face": "(000-1)", "contact": "Cr3Ge"}, "name": "Cr₃Ge on 6H-SiC(000-1)", "semiconductor": "6H-SiC", "semiconductor_face": "(000-1)", "contact": "Cr3Ge", "contact_structure": "A15", "contact_space_group": "Pm-3n", "spin": "none, so any magnetic order is left out", "terminating_element": null, "segregated_element": null, "method": "Periodic cells of alternating semiconductor and contact, each with two interfaces and its own orientation of the contact, which takes the strain. The learned potential PET-MAD chose each cell's endings and arrangement. Our DFT code then relaxed all but the semiconductor's middle in r²SCAN (PAW, 480 eV). A barrier joins r²SCAN's Fermi level to the bulk's HSE06 band edges through the electrostatic potential in that middle, with spin–orbit coupling in the valence edge. It is the named face's, and the interface energy is the mean of that face's and the opposite one's. The interface energy is against the bulk semiconductor and the strained contact, whose strain energy is the learned potential's, at the chemical potentials given, which are in the middle of any range that is left free, and against the pure element for any added atoms. That with no reservoir has each cell at the potentials that favour it least, of those that the two crystals allow. A relaxation has settled once its forces are under 0.12 eV/Å and the next step promises under 0.03 eV, or once they are under 0.35 eV/Å and two steps have gained under 0.03 eV.", "check_against_measurements": {"summary": "This method failed its comparison with measurements on such contacts. Against 8 published barriers of cleanly laid or reacted contacts on bare 6H-SiC, it was 0.39 eV off (root mean square), and 0.18 eV too high on average. Seven more, on oxygen-covered 3C-SiC, were 0.71 eV too low. Over all 15, the difference between two contacts was 0.51 eV off, which is worse than the 0.41 eV of predicting none, and had the right sign in only 12 of 23 pairs that differ by 0.2 eV or more. Most compounds, and interface energies, are unchecked. The calculated gaps are 0.11 to 0.14 eV under the measured ones in Hara's thesis (Kyoto University). So these values are this method's, and aren't known to be a real contact's.", "properties": {}}, "notes": ["with one cell, the barrier is that of the arrangement found, and another search could give a different one", "on this polar face the barrier is rough, as the potential's slope in the semiconductor's middle is followed in a straight line to the face", "every interface is clean and at 0 K; the search lets the outer 3 to 4 Å of each crystal mix, which for a reactive metal can take up most or all of the contact, as that may be only 11 Å thick", "the search is short and can miss the lowest arrangement, and the barriers have no image lowering or band bending", "the k-mesh is shifted to leave out the zone's centre, so states at a band's very edge aren't sampled; a negative barrier means that the Fermi level lies in the band, and its size is rough", "VASP supplied the band edges' small steps from the k-mesh to the true extrema, and the spin–orbit shift", "the search could add or remove outer atoms, so the element that meets the contact needn't be the one that usually ends this face"], "electron_barrier_eV": 1.6, "hole_barrier_eV": 1.3, "hse06_band_gap_eV": 2.91, "interface_energy_J_per_m2": 2.42, "interface_energy_with_no_reservoir_J_per_m2": 2.86, "values_are": "means over the cells", "cells_without_a_result": 0, "barrier_standard_error_eV": 0.27, "barrier_standard_error_is": "from the 0.27 eV by which such a contact's cells usually scatter", "chemical_potentials_against_the_elements_eV": {"Si": -0.36, "C": -0.36, "Cr": -0.07, "Ge": -0.22}, "cells": [{"contact_face": "(111)", "contact_strains_percent": [-4.3, -4.3], "area_angstrom2": 32.8, "formula": "C32Cr32Ge9Si36", "electron_barrier_eV": 1.6, "hole_barrier_eV": 1.3, "interface_energy_J_per_m2": 2.42, "rough_electron_barrier_at_the_opposite_face_eV": 1.09, "k_mesh": [6, 6, 1], "largest_force_eV_per_angstrom": 0.119, "relaxation_settled": true, "thickest_mixed_layer_angstrom": 0.9, "contact_atoms": 41, "contact_atoms_over_3.6_angstrom_from_the_semiconductors": 28, "structure_from_the_learned_potential": {"lattice_angstrom": [[6.153, 0.0, 0.0], [3.077, 5.329, 0.0], [0.062, -1.676, 36.208]], "species": ["Cr", "Cr", "Cr", "Ge", "Cr", "Cr", "Cr", "Ge", "Cr", "Cr", "Cr", "Cr", "Si", "Si", "Si", "Si", "C", "C", "C", "C", "Si", "Si", "Si", "Si", "C", "C", "C", "C", "Si", "Si", "Si", "Si", "C", "C", "C", "C", "Si", "Si", "Si", "Si", "C", "C", "C", "C", "Si", "Si", "Si", "Si", "C", "C", "C", "C", "Si", "Si", "Si", "Si", "C", "C", "C", "C", "Si", "Si", "Si", "Si", "C", "C", "C", "C", "Si", "Si", "Si", "Si", "C", "C", "C", "C", "Si", "Si", "Si", "Cr", "Si", "Cr", "Cr", "Cr", "Ge", "Cr", "Cr", "Cr", "Ge", "Cr", "Cr", "Cr", "Ge", "Cr", "Cr", "Cr", "Ge", "Cr", "Cr", "Cr", "Ge", "Cr", "Cr", "Cr", "Ge", "Cr", "Cr", "Cr", "Ge"], "cartesian_positions_angstrom": [[3.848, 3.974, -15.378], [6.124, 2.685, -15.378], [3.867, 1.359, -15.376], [7.69, 4.45, -14.683], [2.216, 2.24, -13.984], [6.187, 0.815, -13.986], [5.436, 4.966, -13.986], [4.614, 2.673, -13.326], [3.776, 0.48, -12.631], [6.93, 3.047, -12.626], [3.129, 4.492, -12.628], [1.539, 0.894, -11.944], [7.691, 4.444, -10.436], [3.094, 1.767, -10.378], [6.154, 1.799, -10.38], [4.593, 4.435, -10.378], [3.069, 3.543, -9.765], [4.627, 0.893, -9.764], [6.144, 3.567, -9.767], [1.537, 0.892, -9.737], [4.618, 0.889, -7.868], [3.074, 3.554, -7.868], [6.154, 3.557, -7.869], [1.538, 0.89, -7.87], [4.615, 2.666, -7.254], [6.156, 5.332, -7.252], [9.23, 5.328, -7.25], [7.69, 2.667, -7.252], [0.001, 0.001, -5.35], [1.539, 2.666, -5.351], [6.155, 5.33, -5.351], [4.616, 2.666, -5.351], [4.616, 0.889, -4.723], [6.154, 3.554, -4.723], [1.54, 0.889, -4.723], [3.077, 3.552, -4.723], [4.615, 0.888, -2.831], [6.153, 3.553, -2.831], [1.538, 0.888, -2.831], [3.077, 3.553, -2.831], [3.077, 1.776, -2.204], [4.615, 4.441, -2.204], [6.153, 1.776, -2.204], [7.692, 4.441, -2.204], [3.077, 1.776, -0.317], [4.615, 4.441, -0.317], [6.153, 1.776, -0.317], [7.692, 4.441, -0.317], [0.0, 0.0, 0.307], [1.538, 2.664, 0.307], [6.153, 5.329, 0.307], [4.615, 2.664, 0.307], [0.0, 0.0, 2.2], [1.538, 2.664, 2.2], [6.153, 5.329, 2.2], [4.615, 2.664, 2.2], [3.077, 1.776, 2.831], [4.615, 4.441, 2.831], [6.153, 1.776, 2.831], [7.692, 4.441, 2.831], [3.085, 1.775, 4.728], [4.614, 4.44, 4.704], [6.153, 1.762, 4.728], [7.684, 4.448, 4.722], [4.616, 0.887, 5.391], [6.139, 3.544, 5.332], [1.552, 0.875, 5.346], [3.076, 3.565, 5.322], [6.119, 3.53, 7.204], [3.076, 3.614, 7.199], [1.562, 0.853, 7.242], [4.638, 0.877, 7.331], [1.546, 2.671, 7.733], [4.55, 2.682, 7.877], [6.185, 5.264, 7.895], [0.042, 0.022, 7.922], [7.667, 2.648, 9.553], [4.28, 3.089, 9.744], [6.066, 4.93, 9.787], [0.482, 0.184, 9.95], [4.667, 1.008, 10.862], [6.187, 2.853, 11.271], [2.459, 4.065, 11.276], [2.349, 1.404, 11.294], [4.686, 4.572, 12.109], [6.181, 1.016, 12.716], [3.897, 2.31, 12.732], [7.023, 4.992, 12.749], [7.743, 2.761, 13.334], [3.141, 4.543, 14.082], [5.445, 3.228, 14.094], [2.364, 0.542, 14.096], [4.678, 1.001, 14.757], [3.106, 2.774, 15.42], [6.996, 4.08, 15.422], [6.998, 1.467, 15.423], [4.671, 4.55, 16.107], [8.51, 5.011, 16.784], [3.157, 0.995, 16.784], [5.432, 2.313, 16.786], [7.751, 2.774, 17.464], [6.187, 4.551, 18.136], [0.84, 0.529, 18.137], [3.919, 3.238, 18.138], [4.675, 0.996, 18.803], [2.365, 1.46, 19.497], [6.231, 2.765, 19.497], [8.503, 4.094, 19.499], [4.674, 4.55, 20.18]]}, "structure_relaxed_in_r2scan": {"lattice_angstrom": [[6.153, 0.0, 0.0], [3.077, 5.329, 0.0], [0.064, -1.679, 36.24]], "species": ["Cr", "Cr", "Cr", "Ge", "Cr", "Cr", "Cr", "Ge", "Cr", "Cr", "Cr", "Cr", "Si", "Si", "Si", "Si", "C", "C", "C", "C", "Si", "Si", "Si", "Si", "C", "C", "C", "C", "Si", "Si", "Si", "Si", "C", "C", "C", "C", "Si", "Si", "Si", "Si", "C", "C", "C", "C", "Si", "Si", "Si", "Si", "C", "C", "C", "C", "Si", "Si", "Si", "Si", "C", "C", "C", "C", "Si", "Si", "Si", "Si", "C", "C", "C", "C", "Si", "Si", "Si", "Si", "C", "C", "C", "C", "Si", "Si", "Si", "Cr", "Si", "Cr", "Cr", "Cr", "Ge", "Cr", "Cr", "Cr", "Ge", "Cr", "Cr", "Cr", "Ge", "Cr", "Cr", "Cr", "Ge", "Cr", "Cr", "Cr", "Ge", "Cr", "Cr", "Cr", "Ge", "Cr", "Cr", "Cr", "Ge"], "cartesian_positions_angstrom": [[3.849, 3.973, -15.402], [6.119, 2.686, -15.4], [3.87, 1.359, -15.402], [7.691, 4.45, -14.676], [2.213, 2.246, -13.952], [6.186, 0.813, -13.958], [5.442, 4.969, -13.956], [4.614, 2.673, -13.344], [3.81, 0.494, -12.66], [6.901, 3.068, -12.656], [3.133, 4.461, -12.657], [1.534, 0.888, -11.904], [7.692, 4.442, -10.461], [3.104, 1.756, -10.382], [6.156, 1.811, -10.382], [4.582, 4.428, -10.382], [3.063, 3.528, -9.759], [4.642, 0.89, -9.759], [6.138, 3.578, -9.76], [1.538, 0.89, -9.736], [4.621, 0.889, -7.869], [3.074, 3.547, -7.869], [6.15, 3.558, -7.87], [1.538, 0.889, -7.869], [4.615, 2.665, -7.246], [6.156, 5.334, -7.248], [9.232, 5.325, -7.248], [7.686, 2.665, -7.247], [0.001, -0.002, -5.352], [1.536, 2.665, -5.351], [6.154, 5.331, -5.352], [4.615, 2.665, -5.35], [4.616, 0.888, -4.721], [6.153, 3.554, -4.721], [1.538, 0.888, -4.721], [3.076, 3.552, -4.721], [4.615, 0.888, -2.831], [6.153, 3.553, -2.831], [1.538, 0.888, -2.831], [3.077, 3.553, -2.831], [3.077, 1.776, -2.204], [4.615, 4.441, -2.204], [6.153, 1.776, -2.204], [7.692, 4.441, -2.204], [3.077, 1.776, -0.317], [4.615, 4.441, -0.317], [6.153, 1.776, -0.317], [7.692, 4.441, -0.317], [0.0, 0.0, 0.307], [1.538, 2.664, 0.307], [6.153, 5.329, 0.307], [4.615, 2.664, 0.307], [0.0, 0.0, 2.2], [1.538, 2.664, 2.2], [6.153, 5.329, 2.2], [4.615, 2.664, 2.2], [3.077, 1.776, 2.831], [4.615, 4.441, 2.831], [6.153, 1.776, 2.831], [7.692, 4.441, 2.831], [3.086, 1.777, 4.728], [4.612, 4.442, 4.705], [6.154, 1.764, 4.726], [7.686, 4.448, 4.723], [4.617, 0.889, 5.382], [6.139, 3.545, 5.327], [1.553, 0.88, 5.341], [3.074, 3.564, 5.32], [6.125, 3.532, 7.201], [3.076, 3.605, 7.197], [1.559, 0.858, 7.236], [4.643, 0.88, 7.316], [1.543, 2.67, 7.751], [4.555, 2.682, 7.871], [6.186, 5.274, 7.875], [0.044, 0.019, 7.901], [7.674, 2.663, 9.566], [4.309, 3.102, 9.727], [6.014, 4.985, 9.755], [0.44, 0.139, 9.958], [4.652, 1.012, 10.877], [6.186, 2.866, 11.282], [2.469, 4.072, 11.301], [2.349, 1.406, 11.31], [4.676, 4.57, 12.111], [6.19, 1.02, 12.723], [3.896, 2.31, 12.769], [7.015, 4.967, 12.747], [7.748, 2.762, 13.348], [3.146, 4.527, 14.095], [5.451, 3.23, 14.106], [2.357, 0.546, 14.102], [4.683, 0.988, 14.759], [3.118, 2.767, 15.435], [6.993, 4.084, 15.436], [6.993, 1.459, 15.435], [4.674, 4.55, 16.118], [8.519, 5.002, 16.802], [3.151, 0.996, 16.798], [5.436, 2.32, 16.801], [7.753, 2.771, 17.492], [6.194, 4.552, 18.154], [0.838, 0.532, 18.154], [3.921, 3.232, 18.15], [4.676, 0.996, 18.814], [2.373, 1.449, 19.531], [6.226, 2.766, 19.528], [8.51, 4.101, 19.532], [4.676, 4.547, 20.228]]}}], "notes_on_the_results": {"notes": ["the search could add or remove atoms at the chemical potentials given, as if from a reservoir, and the interface energy includes what that gained; had the two crystals been their only source, with pure elements left over, the same cells would give 2.86 J/m², or less if those elements reacted in turn"]}, "run_times": ["structure search with the learned potential PET-MAD (109 atoms): 535 s on 16 vCPUs (AMD EPYC).", "r²SCAN relaxation in our DFT code (109 atoms): 201 s on 16 vCPUs (Intel Xeon).", "r²SCAN single point in our DFT code (109 atoms): 682 s on 16 vCPUs (AMD EPYC)."]}